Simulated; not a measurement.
{"formula": "CrVS4", "space_group": "P-6m2", "property": "relaxed structure and formation energy", "method": {"name": "r²SCAN+rVV10", "program": "dft", "known_error": "On layered crystals in our tests, it missed measured formation enthalpies by 0.08 eV per atom and volumes by 1.9% on average. Its competing phases and elements may have used one too. Put on one zero, their energies agreed within 0.13 meV per atom in nine of ten, but about one magnetic run in fifty ended in another state."}, "notes": ["A learned potential took the relaxation's first steps, and DFT finished it. No distortion of lower symmetry was looked for, except any that an order of spins or orbitals brings, so the crystal may be unstable against one.", "The hull is built from a list of measured and predicted phases of these elements, in the same method. Most of those were relaxed by a learned potential and then loosely by DFT, which in a few left the potential's cell as it was.", "In our tests the cohesive energies of 22 transition metals missed by 0.4 eV per atom on average, and a compound carries its elements' errors in proportion.", "A label such as S1 counts that element's sites, in the structure's order.", "Through its 6 S, Cr shares edges with 6 Cr. Through its 6 S, V shares edges with 6 V.", "The formation energy is relative to antiferromagnetic bcc Cr, bcc V and orthorhombic S₈.", "r²SCAN+rVV10 can choose the wrong magnetic order, or give one to a crystal that really has none."], "caution": "Some of these results are doubtful; see the notes after them.", "values": {"formation_energy_eV_per_atom": -0.875, "energy_above_hull_meV_per_atom": 103, "cohesive_energy_eV_per_atom": 4.37, "band_gap_eV": 0.1, "gap_is_direct": false, "least_direct_gap_eV": 0.56, "density_g_per_cm3": 3.68, "volume_Å3_per_atom": 17.38, "magnetic_order": "ferrimagnetic", "kind_of_order_is_decided_in_this_method": true, "net_moment_μB_per_formula_unit": 1.0, "dimensions_of_bonding": 2, "is_polar": false, "nearest_neighbours_Å": {"Cr–S": 2.32, "V–S": 2.35}, "neighbours": {"Cr": "6 S at 2.32 Å [CrS₆ trigonal prism]", "V": "6 S at 2.35 Å and 6 V at 3.15 Å [VS₆ trigonal prism]", "S1": "3 V at 2.35 Å", "S2": "3 Cr at 2.32 Å"}, "shortest_distances_of_other_pairs_Å": {"Cr–Cr": 3.15}, "lowest_mixture_of_other_formulas": [{"formula": "Cr2S3", "space_group": "R-3", "share_of_atoms": 0.417, "formation_energy_eV_per_atom": -1.059, "structure_is_from": "the Materials Project"}, {"formula": "VS4", "space_group": "C2/c", "share_of_atoms": 0.312, "formation_energy_eV_per_atom": -0.661, "structure_is_from": "the Materials Project"}, {"formula": "V5S8", "space_group": "C2/m", "share_of_atoms": 0.271, "formation_energy_eV_per_atom": -1.218, "structure_is_from": "the Materials Project"}], "energy_above_that_mixture_meV_per_atom": 103}, "structure": {"cell": {"a": 3.147, "c": 12.162}, "sites": [["Cr", "1a", 0, 0, 0], ["V", "1d", "1/3", "2/3", 0.5], ["S", "2g", 0, 0, 0.3777], ["S", "2h", "1/3", "2/3", 0.1188]], "relaxed_in": "r²SCAN+rVV10", "before_relaxation": {"source": "a guess, made by putting other elements into another crystal's structure, and relaxing or resizing it with learned potentials", "space_group": "P3m1", "cell": {"a": 3.157, "c": 13.721}, "sites": [["Cr", "1a", 0, 0, 0], ["V", "1b", "1/3", "2/3", 0.4945], ["S", "1a", 0, 0, 0.3858], ["S", "1a", 0, 0, 0.6032], ["S", "1b", "1/3", "2/3", 0.1037], ["S", "1b", "1/3", "2/3", 0.8962]]}}, "notes_on_the_results": {"notes": ["The crystal's relaxation began in space group P3m1 with 6 atoms in the primitive cell, and ended within 0.03 Å of the higher symmetry of space group P-6m2.", "The strongest bonds, judged by their lengths, form layers, and the shortest contact between those is S–S at 3.63 Å.", "No other structure of this formula was found to lie lower.", "In its magnetic order, a distortion strains the crystal by up to 0.2% and shifts atoms by up to 0.01 Å, which is averaged out in the structure that is given.", "The band gap runs from the top of the valence bands in the majority spin to the bottom of the conduction bands in the other. Its gap is called direct or indirect in the zone of the magnetic cell, which is 4 times as large as the crystal's primitive cell and folds its bands.", "Calculated moments can open a gap as narrow as this crystal's in one that is really a metal, as r²SCAN's do in TaSe₂, though a real gap may also be wider."]}, "run_times": {"relaxation_and_ground_state": ["The learned potential PET-OMat, first guess at the structure, which DFT may not use (6 atoms): 12 s on 4 vCPUs (AMD EPYC).", "r²SCAN+rVV10 single point, 13 runs (6 atoms): from 10 s (676 k-points, light settings) to 23 s (576 k-points, spin-polarised, light settings) on 4 vCPUs (AMD EPYC), summing to 3.2 min.", "r²SCAN+rVV10 single point, 15 runs (spin-polarised, light settings): from 6 s (12 atoms, 225 k-points) to 89 s (24 atoms, 192 k-points) on 16 vCPUs, summing to 6.5 min.", "r²SCAN+rVV10 relaxation, 21 runs: from 10 s (6 atoms, 432 k-points, spin-polarised, 3 steps) to 1.9 min (24 atoms, 256 k-points, spin-polarised, 2 steps) on 16 vCPUs (AMD EPYC), summing to 13 min.", "r²SCAN+rVV10 relaxation (24 atoms, 90 k-points, spin-polarised, 11 steps): 18 min on 16 vCPUs (AMD EPYC).", "r²SCAN+rVV10 single point with band energies, 2 runs (24 atoms, 256 k-points, spin-polarised): 2.2 min (bands at 75 k-points) and 2.8 min (bands at 115 k-points) on 16 vCPUs (AMD EPYC).", "Together these used 12 vCPU-hours."]}}